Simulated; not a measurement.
{"formula": "YWN3", "space_group": "P2_1/m", "property": "point defect", "of": {"defect": "W vacancy"}, "method": {"name": "HSE06 supercell at one k-point, with the atoms held where r²SCAN left them after a search in PBEsol, and corrected for its size", "program": "VASP 6.6.1, with our DFT code for the band gap and the permittivities, and pydefect 0.10.1 for the correction"}, "notes": ["Charges from +4 to −6 were calculated, in a supercell of 80 atoms whose images lie 10.9 Å apart. There, at one mean-value k-point, away from Γ, VASP relaxed 91 defect structures with PBEsol, and then, with r²SCAN, the best at each charge that the defect held. A relaxation stops, often at its first step in the second functional, once it is predicted to gain under 4 meV more in the first or 8 meV in the second, and that gain is counted. One that runs out of steps may have up to 50 meV left. The size correction (after Kumagai and Oba) uses a static permittivity of 13 to 24 by axis.", "At a charge of −4 or above, the vacancy's holes can bond the anions around it in many ways. So further starting structures brought those anions together, or moved one towards the empty site. The most promising new structures, if any, were also relaxed in r²SCAN, and count where it finds them clearly lower. A still lower one isn't ruled out.", "The remaining notes are on the crystal's structure and ground state.", "The gap in r²SCAN is typically 20 to 30% too narrow, by our tests."], "caution": "Some of these results are doubtful; see the notes after them.", "values": {"host_band_gap_eV": 2.39, "transition_levels": [{"charges": "+4/+2", "above_valence_band_eV": 0.48, "below_conduction_band_eV": 1.91}, {"charges": "+2/+1", "above_valence_band_eV": 1.73, "below_conduction_band_eV": 0.66}, {"charges": "+1/0", "above_valence_band_eV": 1.9, "below_conduction_band_eV": 0.49}, {"charges": "0/-1", "above_valence_band_eV": 2.19, "below_conduction_band_eV": 0.2}]}, "structure": {"cell": {"a": 5.714, "b": 3.633, "c": 7.924, "beta": 108.28}, "sites": [["Y", "2e", 0.2015, 0.25, 0.3998], ["W", "2e", 0.3847, 0.25, 0.8197], ["N", "2e", 0.0728, 0.25, 0.6539], ["N", "2e", 0.5612, 0.25, 0.6637], ["N", "2e", 0.6324, 0.25, 0.0904]], "relaxed_in": "r²SCAN", "starting_structure": "a calculated one from the Materials Project"}, "ground_state": {"method": "r²SCAN", "program": "our DFT code", "energy_above_hull_meV_per_atom": 36, "magnetic_order": "none"}, "notes_on_the_results": {"notes": ["VASP then ran HSE06 on nine of the defect's structures and on the perfect cell, with the atoms held. Those are the states that were stable in r²SCAN or might become so, and the hybrid hasn't tested any other charge. The valence-band top is the perfect cell's highest level, moved by r²SCAN's step from its k-point to the true top, and the gap of 2.4 eV is HSE06's by our DFT code. These values leave out spin–orbit coupling, which hardly changes the ground state's gap.", "As the Fermi level rises through the gap, the defect's charge goes from +4 to +2, then +1, then 0, then −1. (+4/+2) lies 0.48 eV above the valence-band top and 1.91 eV below the conduction-band bottom. It takes more than one electron at once (negative U), and there the charge +3 lies 0.63 eV higher. (+2/+1) lies 1.73 eV above the valence-band top and 0.66 eV below the conduction-band bottom. (+1/0) lies 1.90 eV above the valence-band top and 0.49 eV below the conduction-band bottom. (0/−1) lies 2.19 eV above the valence-band top and 0.20 eV below the conduction-band bottom.", "Counting from the valence-band top, the study from r²SCAN's energies, in the same gap, has (+4/+2) at 0.19 eV; (+2/+1) at 1.65 eV; (+1/0) at 1.73 eV; (0/−1) at 1.99 eV. That study's energy at a charge of +1 isn't plain r²SCAN's, whose self-interaction tends to spread a carrier. The trapped electron's energy is taken from its orbital, as calculated in the same structure without that carrier.", "At a charge of −1, with one unpaired electron and 78% of the atoms' spin on two N, one N atom nearby moves 1.3 Å, and then has 1 N at 1.20 Å. At a charge of 0, one N atom nearby moves 1.3 Å towards the site, and then has 1 N at 1.12 Å, while one other N atom moves 0.7 Å away from the site. At a charge of +1, with one unpaired electron and 69% of the atoms' spin on one W, one N atom nearby moves 2.4 Å, into the empty site, and then has 2 N at 1.18 Å. At a charge of +2, one N atom nearby moves 2.4 Å, into the empty site, and then has 2 N at 1.18 Å. At a charge of +4, one N atom nearby moves 2.5 Å, into the empty site, and then has 3 N at 1.32 to 1.36 Å, while one other N atom moves 1.9 Å, and 5 atoms have between them formed 4 N–N bonds of 1.32 to 1.38 Å.", "At a charge of −1, HSE06 leaves a force of 2.0 eV/Å, net of any in the perfect cell, on an atom, so that state might gain up to some tenths of an eV by relaxing. With self-interaction taken out, the study in r²SCAN traps an electron 0.73 eV from the conduction-band bottom, at a charge of +1. Methods can differ by half an eV or more on such a carrier, even on one structure.", "At a charge of +4 it has in effect become N on W's site beside a vacancy of N. No barrier to that change was calculated, so a plain vacancy may persist, with other levels. Only the nearest neighbours are listed, so longer bonds may be left out.", "The charge +1 is stable by only 0.08 eV, which is within this method's error, so it may not be stable at all.", "The remaining notes are on the crystal's structure and ground state.", "The crystal lies 36 meV per atom above another structure of this formula, one from our own calculations in space group Pnma."], "on_the_method": {"known_error": "This sort of defect wasn't checked systematically, but donors' levels deeper than 0.1 eV were 0.3 eV from measured ones on average, and anion vacancies' 0.5 eV."}}, "run_times": {"this_property": ["Our DFT code, r²SCAN single point (10 atoms, 60 k-points): 7 s on 4 vCPUs (AMD EPYC).", "Our DFT code, HSE06 single point with band energies (10 atoms, 60 k-points, bands at 1 k-point): 62 s on 16 vCPUs (AMD EPYC).", "Our DFT code, r²SCAN single point with band energies (10 atoms, 120 k-points, bands at 4 k-points): 9 s on 4 vCPUs (AMD EPYC).", "Our DFT code, r²SCAN DFPT Γ-point phonons, permittivity and Born charges with their ground state (10 atoms, 96 k-points, further k-points of its own for the field's response): 36 s on 16 vCPUs (AMD EPYC).", "pydefect, finite-size charge corrections, 110 runs: 2 to 9 s each on 4 vCPUs, summing to 4.8 min.", "Its runs, timed or not, include those on the perfect crystal, and the semilocal search for the defect's structures."]}}